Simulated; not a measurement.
{"formula": "Zr2AuZn", "space_group": "Amm2", "property": "Bader charges", "method": {"name": "r²SCAN, with Bader's analysis of the density", "program": "our DFT code", "known_error": "In our tests on over 100 crystals, our DFT code's and VASP's mean charges of an element differed by 0.01 e in the median, and by about 0.3 e at most, in perchlorates, where our DFT code's match a calculation with all the electrons."}, "notes": ["Sites are numbered by element in the order of the structure's list, and are given only where an element's atoms differ by 0.05 e or more.", "A Bader charge is not an oxidation state: in a salt it's usually smaller, and in an alloy it also counts how the atoms share the space.", "Our own script averages the atoms' charges, and gives any maximum of the density on a bond between two like atoms of a non-metal or metalloid to those atoms.", "Electrons between the atoms, as in an electride, count as an atom's unless the density has a maximum there.", "The values leave out spin–orbit coupling."], "values": {"mean_charges_e": {"Zr": 1.33, "Au": -1.76, "Zn": -0.9}, "charges_of_unlike_sites_e": {"Zr1": 1.29, "Zr2": 1.37}, "mean_basin_volumes_Å3": {"Zr": 16.6, "Au": 25.8, "Zn": 19.2}}, "structure": {"cell": {"a": 4.234, "b": 3.396, "c": 10.873}, "sites": [["Zr", "2a", 0, 0, 0], ["Zr", "2b", 0.5, 0, 0.3181], ["Au", "2a", 0, 0, 0.726], ["Zn", "2b", 0.5, 0, 0.5787]], "relaxed_in": "r²SCAN", "starting_structure": "a calculated one from the Alexandria database"}, "ground_state": {"method": "r²SCAN", "program": "our DFT code", "energy_above_hull_meV_per_atom": 43, "magnetic_order": "none"}, "run_times": {"this_property": ["Our DFT code, r²SCAN single point with Bader charges (4 atoms, 3,000 k-points): 57 s on 4 vCPUs (Intel Xeon)."]}}